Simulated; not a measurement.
{"formula": "LaTa3O9", "space_group": "Pnma", "property": "point defect", "of": {"defect": "interstitial H"}, "method": {"name": "DD-RSH-CAM supercell at one k-point, with the atoms held where r²SCAN left them after a search in PBEsol, and corrected for its size", "program": "VASP 6.6.1, with our DFT code for the band gap and the permittivities, and pydefect 0.10.1 for the correction", "known_error": "Hydrogen's levels were 0.13 eV from measured ones on average in eight semiconductors, though in wide gaps it came out deep where a shallow state is also seen."}, "notes": ["Only its likeliest places were calculated, so a lower one may have been missed. Only the nearest neighbours are listed, so longer bonds may be left out.", "The remaining notes are on the crystal's structure and ground state.", "In a wide-gap oxide of Ti, V, Nb, Ta, Mo or W, the gap in r²SCAN is typically 0 to 15% below the measured edge of absorption, by our tests."], "caution": "Some of these results are doubtful; see the notes after them.", "values": {"host_band_gap_eV": 5.28, "stable_charges": [1, -1], "transition_levels": [{"charges": "+1/-1", "above_valence_band_eV": 4.34, "below_conduction_band_eV": 0.94}]}, "structure": {"cell": {"a": 6.589, "b": 7.685, "c": 12.528}, "sites": [["La", "4c", 0.0486, 0.25, 0.5231], ["Ta", "4a", 0, 0, 0], ["Ta", "8d", 0.2188, 0.0022, 0.2836], ["O", "4c", 0.1918, 0.25, 0.3186], ["O", "4c", 0.2938, 0.25, 0.7959], ["O", "4c", 0.4364, 0.25, 0.5204], ["O", "8d", 0.0271, 0.0327, 0.1565], ["O", "8d", 0.0899, 0.017, 0.6657], ["O", "8d", 0.2165, 0.5278, 0.4568]], "relaxed_in": "r²SCAN", "starting_structure": "a measured one from the Crystallography Open Database"}, "ground_state": {"method": "r²SCAN", "program": "our DFT code", "energy_above_hull_meV_per_atom": 0, "magnetic_order": "none"}, "notes_on_the_results": {"notes": ["Charges from +1 to −1 were calculated, in a supercell of 104 atoms whose images lie 10.1 Å apart. There, at one mean-value k-point, away from Γ, VASP relaxed eleven defect structures with PBEsol, and then, with r²SCAN, the best at each charge that the defect held. A relaxation stops, often at its first step in the second functional, once it is predicted to gain under 4 meV more in the first or 8 meV in the second, and that gain is counted. One that runs out of steps may have up to 50 meV left. The size correction (after Kumagai and Oba) uses a static permittivity taken as 30 to over 200 by axis. In our DFT code's perturbation theory with r²SCAN a polar vibration is too near zero in frequency to fix the permittivity, and that vibration is taken as real and very soft.", "VASP then ran DD-RSH-CAM on four of the defect's structures and on the perfect cell, with the atoms held. Those are the states that were stable in r²SCAN or might become so, and the hybrid hasn't tested any other charge. The valence-band top is the perfect cell's highest level, moved by r²SCAN's step from its k-point to the true top, and the gap of 5.3 eV is DD-RSH-CAM's by our DFT code. These values leave out spin–orbit coupling, which narrows the ground state's gap by 0.03 eV. DD-RSH-CAM's share of exact exchange falls from 100% at short range to 19% at long range, which is the inverse of the crystal's electronic permittivity, and is half way between at 0.3 Å. Where a band edge is made of d levels whose shell isn't full, DD-RSH-CAM's gap can be far too wide: by 1 to 3 eV in the monoxides from MnO to NiO (Liu et al., 2020, J. Phys.: Condens. Matter 32, 015502). In our tests it is 0.7 eV too wide in TiO₂, whose shell is empty, and in LiCoO₂, whose cobalt has no moment, it is 6.5 eV where HSE06 gives 4.2.", "As the Fermi level rises through the gap, the defect's charge goes from +1 to −1. (+1/−1) lies 4.34 eV above the valence-band top and 0.94 eV below the conduction-band bottom. It takes more than one electron at once (negative U), and there the charge 0 lies 0.58 eV higher.", "Counting from the valence-band top, the study from r²SCAN's energies, in HSE06's gap of 4.3 eV, has (+1/−1) at 3.58 eV. That puts (+1/−1) 0.71 eV below HSE06's conduction-band bottom.", "At a charge of +1, it has 1 O at 0.99 Å. At a charge of −1, it has 1 Ta at 1.80 Å and 1 La at 2.48 Å.", "Another form of this crystal is 4 meV per atom lower, so this one may be unstable to a distortion that this supercell can't hold."]}, "run_times": {"this_property": ["Our DFT code, r²SCAN DFPT permittivity and Born charges with their ground state (52 atoms, 18 k-points, further k-points of its own for the field's response): 1.9 min on 16 vCPUs (AMD EPYC).", "Our DFT code, RPA@r²SCAN dielectric matrix at one q-point with its ground state (52 atoms, 2 k-points, 2,646 empty bands, 100 eV screening cutoff): 3.9 min on 16 vCPUs (AMD EPYC).", "Our DFT code, DD-RSH-CAM single point (52 atoms, 8 k-points): 4.4 min on 16 vCPUs (AMD EPYC).", "Our DFT code, r²SCAN single point (52 atoms, 18 k-points): 13 s on 16 vCPUs (AMD EPYC).", "Our DFT code, HSE06 single point (52 atoms, 8 k-points): 3.9 min on 16 vCPUs (AMD EPYC).", "Our DFT code, r²SCAN single point with band energies (52 atoms, 32 k-points, bands at 4 k-points): 14 s on 16 vCPUs (AMD EPYC).", "Our DFT code, r²SCAN DFPT Γ-point phonons, permittivity and Born charges with their ground state (52 atoms, 18 k-points, further k-points of its own for the field's response): 5.3 min on 16 vCPUs (AMD EPYC).", "Our DFT code, r²SCAN DFPT Γ-point phonons with their ground state (52 atoms, 72 k-points): 11 min on 16 vCPUs (AMD EPYC).", "pydefect, finite-size charge corrections, 18 runs: 3 to 5 s each on 4 vCPUs (AMD EPYC), summing to 67 s.", "Its runs, timed or not, include those on the perfect crystal, and the semilocal search for the defect's structures."]}}